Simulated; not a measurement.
{"formula": "K4Ru(NO2)6", "space_group": "R-3", "property": "dielectric response", "method": {"name": "r²SCAN perturbation theory, at 0 K", "program": "dft", "known_error": "In our tests against measurements, in r²SCAN, electronic permittivities under 5, in transition metals' compounds, were typically 10% off (4 crystals), and static ones under 20 were 4% off (85, mostly measured at room temperature)."}, "notes": ["The indices and the reflectance, at normal incidence, hold well below the gap and above the vibrations, and the polarisability is by Clausius and Mossotti's relation. A single permittivity is a mean over directions, and the single index and the reflectance follow from the mean electronic permittivity. The principal indices are listed lowest first, and the birefringence is their spread.", "Tensors have x along a and y in the plane of a and b, and a Born tensor is that of the atom at its site's listed position, with a row for each direction of the field. An element's sites are numbered in the structure's order.", "The listed frequencies are harmonic, at Γ and transverse, with each degenerate set given once. Stability away from Γ wasn't calculated.", "The remaining notes are on the crystal's structure and ground state.", "The gap in r²SCAN is typically 20 to 30% too narrow, by our tests."], "values": {"static_permittivity": 5.53, "electronic_permittivity": 2.64, "ionic_permittivity": 2.89, "refractive_index": 1.62, "principal_refractive_indices": [1.599, 1.638, 1.638], "birefringence": 0.039, "reflectance_below_the_gap": 0.057, "electronic_polarisability_Å3_per_formula_unit": 29.8, "static_permittivity_tensor": [[6.03, 0, 0], [0, 6.03, 0], [0, 0, 4.52]], "electronic_permittivity_tensor": [[2.68, 0, 0], [0, 2.68, 0], [0, 0, 2.56]], "born_charges_e": [{"site": "K1", "mean": 1.24, "tensor": [[1.03, -0.03, 0], [0.03, 1.03, 0], [0, 0, 1.64]]}, {"site": "K2", "mean": 1.23, "tensor": [[1.44, 0.02, 0], [-0.02, 1.44, 0], [0, 0, 0.81]]}, {"site": "Ru", "mean": -0.83, "tensor": [[-0.89, 0.03, 0], [-0.03, -0.89, 0], [0, 0, -0.7]]}, {"site": "N", "mean": 1.67, "tensor": [[1.36, 0.68, 1.03], [0.57, 2.1, -0.41], [0.87, -0.51, 1.54]]}, {"site": "O1", "mean": -1.17, "tensor": [[-2.28, -0.06, 0.09], [0.05, -0.6, -0.18], [0, -0.21, -0.64]]}, {"site": "O2", "mean": -1.18, "tensor": [[-0.86, 0.02, 0.07], [0.02, -1.08, -0.83], [-0.02, -0.69, -1.6]]}], "infrared_active_frequencies_cm-1": [70, 101, 111, 115, 124, 148, 151, 164, 178, 184, 263, 275, 385, 402, 696, 698, 828, 830, 1281, 1295, 1331, 1343], "permittivity_that_each_adds": [0.81, 0.18, 0.69, 0.0, 0.34, 0.19, 0.15, 0.03, 0.04, 0.15, 0.03, 0.01, 0.0, 0.0, 0.0, 0.0, 0.02, 0.01, 0.07, 0.04, 0.02, 0.1], "other_optical_frequencies_cm-1": [76, 83, 101, 105, 114, 131, 135, 155, 164, 174, 295, 297, 306, 321, 538, 547, 832, 840, 1301, 1339, 1345, 1402], "highest_polar_longitudinal_frequency_cm-1": 1389}, "structure": {"cell": {"a": 7.41, "c": 22.289}, "sites": [["K", "6c", 0, 0, 0.1908], ["K", "6c", 0, 0, 0.38], ["Ru", "3a", 0, 0, 0], ["N", "18f", 0.0764, 0.5436, 0.6123], ["O", "18f", 0.0272, 0.7623, 0.7139], ["O", "18f", 0.0218, 0.7501, 0.9028]], "relaxed_in": "r²SCAN", "starting_structure": "a measured one from the Crystallography Open Database"}, "ground_state": {"method": "r²SCAN", "program": "dft", "energy_above_hull_meV_per_atom": 97, "magnetic_order": "none"}, "notes_on_the_results": {"notes": ["Of the 2.89 that the ions add to the mean permittivity, 0.81 comes from the vibration at 70 cm⁻¹ (kinetic energy 50% O and 47% K), 0.69 from that at 111 cm⁻¹ (52% O and 41% K) and 0.34 from that at 124 cm⁻¹ (74% K, 12% O and 11% Ru). The polar vibrations' mean frequency, weighted by what each adds and taken over inverse squares, is 101 cm⁻¹.", "The lowest optical vibration's kinetic energy is 50% O and 47% K, and the highest one's 57% N and 43% O.", "The structure's symmetry forbids piezoelectricity."]}, "run_times": {"this_property": ["r²SCAN DFPT Γ-point phonons, permittivity and Born charges with their ground state (23 atoms, 50 k-points, further k-points of its own for the field's response): 66 s on 16 vCPUs (AMD EPYC)."]}}